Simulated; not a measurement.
{"formula": "La6PdAg5", "space_group": "Cmmm", "property": "electric field gradients and quadrupole couplings", "method": {"name": "r²SCAN", "program": "our DFT code", "known_error": "In our tests on 74 crystals, 83 quadrupole couplings of various elements lay typically 10% from the measured ones, and within 25% four times in five, though small ones can be far off."}, "notes": ["The gradients are for atoms at rest. Vzz is the tensor's principal value of largest size. A coupling is the size of eQVzz/h, for the isotope's tabulated quadrupole moment Q (Stone, IAEA, INDC(NDS)-0833, 2021). A site's number counts its element's sites in the structure's order.", "The gradient at Pd is what is left of large parts that cancel. In our repeats of gradients over 0.3 × 10²¹ V/m² that passed our other checks, our DFT code's and VASP's sizes differed by over a quarter at 3 of 36 sites of Pd and 12 of 55 of Pt."], "caution": "Some of these results are doubtful; see the notes after them.", "values": {"sites": {"La1": {"Vzz_1e21_V_per_m2": 1.78, "asymmetry": 0.74, "Vzz_axis": "along b", "isotope": "139La", "quadrupole_coupling_size_MHz": 8.89, "highest_NQR_line_MHz": 1.79}, "La2": {"Vzz_1e21_V_per_m2": -1.06, "asymmetry": 0.18, "Vzz_axis": "along b", "isotope": "139La", "quadrupole_coupling_size_MHz": 5.3, "highest_NQR_line_MHz": 1.13}, "Pd": {"Vzz_1e21_V_per_m2": 1.7, "asymmetry": 0.44, "isotope": "105Pd", "quadrupole_coupling_size_MHz": 27.2, "highest_NQR_line_MHz": 7.87}, "Ag1": {"Vzz_1e21_V_per_m2": -2.94, "asymmetry": 0.25}, "Ag2": {"Vzz_1e21_V_per_m2": null}, "Ag3": {"Vzz_1e21_V_per_m2": 1.43, "asymmetry": 0.49}}}, "structure": {"cell": {"a": 5.35, "b": 16.097, "c": 7.591}, "sites": [["La", "4k", 0, 0, 0.2391], ["La", "8n", 0, 0.3398, 0.2463], ["Pd", "2b", 0.5, 0, 0], ["Ag", "2c", 0.5, 0, 0.5], ["Ag", "4i", 0, 0.1768, 0], ["Ag", "4j", 0, 0.17, 0.5]], "relaxed_in": "r²SCAN", "starting_structure": "a calculated one from the Alexandria database"}, "ground_state": {"method": "r²SCAN", "program": "our DFT code", "energy_above_hull_meV_per_atom": 21, "magnetic_order": "none"}, "notes_on_the_results": {"notes": ["In 10²¹ V/m², Vzz comes out as −0.42 (asymmetry 0.24) at Ag2. That isn't given as a value, since it changes much with the k-points.", "At La2, a coarser mesh of k-points changes the gradient by 13%.", "At Pd, Ag1 and Ag3, a coarser mesh of k-points may change the gradient by up to a quarter, or by 0.04 × 10²¹ V/m² where it is small."]}, "run_times": {"this_property": ["Our DFT code, r²SCAN single point with electric field gradients, 2 runs (12 atoms): 14 s (270 k-points) and 21 s (560 k-points) on 16 vCPUs (AMD EPYC)."]}}